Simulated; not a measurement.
{"material": "Pt(111) on PtSi(111) (MnP structure)", "family": "metal films on ceramics with which they would react", "design": {"metal": "Pt(111)", "substrate": "PtSi(111)"}, "interface": "Pt(111) on PtSi(111) (MnP structure)", "metal_structure": "fcc", "model": "A clean film on a clean face, at 0 K. It is strained to a common cell with at least six of its atoms to a layer, and never to a smaller one or a multiple of that, even where the two lattices match, so it usually meets the face at many different sites. The work of adhesion is the work to part them, or twice the metal's surface energy if that is less. The contact angle follows from it by the Young–Dupré equation.", "method": "r²SCAN+rVV10 with PAW at 450 eV, in the DFT code. The learned potential PET-MAD searched for the face's reconstruction and the film's placing, and DFT relaxed the lowest that it found, with the ceramic's lower half held and the film's outer layers rigid. There is no dipole correction. Each material's crystal and surface energy, and an insulator's band edges, were calculated once beforehand, and aren't among this design's timed runs.", "check_against_measurements": {"summary": "This method failed its check. On 45 pairs that would react, changes in the work of adhesion were 1.3 J/m² from those of liquid drops, mostly read at second hand, where 0.45 was allowed and predicting none gives 0.94. Under half of the large changes had the right sign. The drops' works were divided by 0.78, for temperature. A real drop lies on the products of its reaction, while this film lies on the unreacted crystal. The angle was not scored, and the height and any barrier are unchecked.", "properties": {}}, "work_of_adhesion_J_per_m2": 3.56, "work_to_part_J_per_m2": 3.56, "work_to_part_before_sides_relax_J_per_m2": 4.04, "work_to_part_by_PET_MAD_J_per_m2": 2.83, "given_back_as_sides_relax_J_per_m2": {"film": 0.2, "ceramic": 0.28}, "contact_angle_degrees": 46, "metal_surface_energy_J_per_m2": 2.1, "ceramic_surface_energy_mean_of_both_faces_J_per_m2": 1.62, "first_layer_above_highest_ceramic_atom_angstrom": 1.73, "first_layer_to_nearest_ceramic_atom": {"Pt–Pt": {"least_angstrom": 2.56, "mean_angstrom": 2.93, "film_atoms": 20, "film_atoms_near_the_least": 13, "near_means_within_angstrom": 0.35}, "Pt–Si": {"least_angstrom": 2.29, "mean_angstrom": 2.56, "film_atoms": 20, "film_atoms_near_the_least": 16, "near_means_within_angstrom": 0.35}}, "in_the_top_angstrom_of_a_cell_of_the_bare_face": "3 Pt and 3 Si", "area_angstrom2": 133.1, "film_principal_strains": [0.0387, -0.0401], "angle_as_laid_between_film_shortest_in_plane_bond_and_face_shortest_repeat_degrees": 20.3, "k_mesh": [3, 2, 1], "crystals": ["PtSi is indexed in Pnma, with a = 5.602 Å, b = 3.598 Å, c = 5.934 Å, as DFT relaxed it. It started from the Crystallography Open Database's entry 2106969, which PET-MAD relaxed first."], "structure_relaxed_by_PET_MAD": {"cell_angstrom": [[-8.603, 6.662, 0.0], [-11.372, -6.662, 0.0], [0.0, 0.0, 29.373]], "elements": ["Pt", "Pt", "Pt", "Si", "Si", "Si", "Pt", "Pt", "Pt", "Si", "Si", "Si", "Si", "Si", "Si", "Pt", "Pt", "Pt", "Si", "Si", "Si", "Pt", "Pt", "Pt", "Pt", "Pt", "Pt", "Si", "Si", "Si", "Pt", "Pt", "Pt", "Si", "Si", "Si", "Si", "Si", "Si", "Pt", "Pt", "Pt", "Si", "Si", "Si", "Pt", "Pt", "Pt", "Pt", "Pt", "Pt", "Si", "Si", "Si", "Pt", "Pt", "Pt", "Si", "Si", "Si", "Si", "Si", "Si", "Pt", "Pt", "Pt", "Si", "Si", "Si", "Pt", "Pt", "Pt", "Pt", "Pt", "Pt", "Si", "Si", "Si", "Pt", "Pt", "Pt", "Si", "Si", "Si", "Si", "Si", "Si", "Pt", "Pt", "Pt", "Si", "Si", "Si", "Pt", "Pt", "Pt", "Pt", "Pt", "Pt", "Pt", "Pt", "Pt", "Pt", "Pt", "Pt", "Pt", "Pt", "Pt", "Pt", "Pt", "Pt", "Pt", "Pt", "Pt", "Pt", "Pt", "Pt", "Pt", "Pt", "Pt", "Pt", "Pt", "Pt", "Pt", "Pt", "Pt", "Pt", "Pt", "Pt", "Pt", "Pt", "Pt", "Pt", "Pt", "Pt", "Pt", "Pt", "Pt", "Pt", "Pt", "Pt", "Pt", "Pt", "Pt", "Pt", "Pt", "Pt", "Pt", "Pt", "Pt", "Pt", "Pt", "Pt", "Pt", "Pt", "Pt", "Pt", "Pt", "Pt", "Pt", "Pt", "Pt", "Pt", "Pt", "Pt", "Pt", "Pt", "Pt", "Pt", "Pt", "Pt", "Pt", "Pt", "Pt", "Pt", "Pt"], "positions_angstrom": [[-5.005, -0.172, 5.5], [-18.321, -0.172, 5.5], [-11.663, -0.172, 5.5], [-9.26, 5.944, 5.728], [-13.974, -0.718, 5.728], [-7.315, -0.718, 5.728], [-9.111, 0.935, 6.179], [-2.453, 0.935, 6.179], [-15.769, 0.935, 6.179], [-7.456, 2.681, 6.113], [-12.17, -3.981, 6.113], [-14.114, 2.681, 6.113], [-11.719, 2.088, 5.836], [-5.06, 2.088, 5.836], [-9.774, -4.574, 5.836], [-10.078, 3.707, 6.345], [-14.792, -2.954, 6.345], [-8.134, -2.954, 6.345], [-3.253, -1.38, 6.524], [-16.57, -1.38, 6.524], [-9.911, -1.38, 6.524], [-5.748, -1.968, 7.447], [-7.693, 4.694, 7.447], [-12.407, -1.968, 7.447], [-13.368, 0.835, 7.76], [-6.71, 0.835, 7.76], [-11.423, -5.827, 7.76], [-9.189, 0.504, 8.471], [-2.531, 0.504, 8.471], [-15.848, 0.504, 8.471], [-11.014, 2.1, 8.751], [-4.355, 2.1, 8.751], [-9.069, -4.562, 8.751], [-9.53, 3.994, 8.802], [-14.244, -2.668, 8.802], [-7.586, -2.668, 8.802], [-13.514, 2.941, 8.902], [-6.855, 2.941, 8.902], [-11.569, -3.721, 8.902], [-3.403, -1.806, 9.015], [-16.719, -1.806, 9.015], [-10.061, -1.806, 9.015], [-5.196, -0.194, 9.291], [-18.512, -0.194, 9.291], [-11.854, -0.194, 9.291], [-1.074, -0.575, 10.049], [-14.39, -0.575, 10.049], [-7.732, -0.575, 10.049], [-8.684, 2.154, 10.446], [-13.386, -4.501, 10.417], [-15.336, 2.166, 10.417], [-11.103, 1.731, 11.201], [-4.467, 1.747, 11.206], [-9.148, -4.917, 11.222], [-12.925, 3.354, 11.343], [-6.275, 3.36, 11.362], [-10.947, -3.297, 11.342], [-2.856, -1.286, 11.568], [-16.187, -1.302, 11.591], [-9.482, -1.308, 11.59], [-8.774, 4.27, 11.64], [-13.559, -2.407, 11.591], [-6.839, -2.379, 11.598], [-5.296, -0.544, 11.644], [-18.612, -0.544, 11.66], [-12.0, -0.563, 11.634], [-7.214, 1.024, 12.019], [-11.894, -5.606, 11.99], [-13.844, 1.054, 11.984], [-9.791, 0.632, 12.896], [-3.016, 0.731, 12.877], [-16.276, 0.727, 12.9], [-10.642, 3.651, 12.99], [-15.386, -3.051, 13.072], [-8.633, -3.013, 13.016], [-13.015, 3.014, 13.769], [-6.475, 2.972, 13.798], [-11.147, -3.627, 13.748], [-8.231, 4.551, 14.101], [-12.886, -2.017, 13.965], [-6.145, -2.06, 14.046], [-11.314, -0.446, 14.739], [-4.642, -0.614, 15.156], [-18.493, -0.34, 15.276], [-2.102, -1.091, 14.462], [-15.392, -1.056, 14.428], [-8.574, -1.462, 14.996], [-7.342, 0.64, 14.333], [-11.972, -5.887, 14.344], [-13.822, 0.759, 14.326], [-8.887, 2.33, 15.126], [-13.822, -4.137, 14.891], [-15.63, 2.433, 14.89], [-11.271, 1.89, 14.916], [-4.79, 1.795, 14.919], [-9.412, -4.732, 14.889], [-27.621, -0.445, 16.946], [-24.939, 0.502, 17.223], [-22.211, 1.488, 16.967], [-19.54, 2.498, 17.056], [-28.177, -3.141, 16.832], [-25.534, -2.158, 16.851], [-22.787, -1.19, 16.688], [-20.123, -0.185, 17.012], [-17.304, 0.795, 17.162], [-26.036, -4.849, 16.945], [-23.434, -3.793, 17.194], [-20.619, -2.806, 16.904], [-17.885, -1.851, 16.944], [-15.225, -0.874, 16.71], [-23.895, -6.507, 16.853], [-21.199, -5.483, 17.091], [-27.035, 2.192, 16.864], [-24.332, 3.208, 17.152], [-21.664, 4.152, 16.712], [-30.332, -1.49, 16.629], [-29.275, -0.314, 19.308], [-26.576, 0.677, 19.368], [-23.798, 1.709, 19.398], [-21.101, 2.715, 19.291], [-29.794, -2.953, 19.262], [-27.135, -1.967, 19.27], [-24.386, -1.006, 19.332], [-21.704, 0.029, 19.314], [-18.972, 1.025, 19.377], [-27.632, -4.624, 19.348], [-25.005, -3.635, 19.343], [-22.217, -2.611, 19.295], [-19.544, -1.627, 19.323], [-16.774, -0.666, 19.335], [-25.484, -6.322, 19.257], [-22.823, -5.316, 19.376], [-20.084, -4.293, 19.32], [-17.41, -3.318, 19.32], [-23.212, 4.385, 19.294], [-31.931, -1.309, 19.185], [-30.849, -0.111, 21.607], [-28.144, 0.888, 21.607], [-25.44, 1.887, 21.607], [-22.735, 2.887, 21.607], [-20.031, 3.886, 21.607], [-28.698, -1.777, 21.607], [-25.994, -0.777, 21.607], [-23.289, 0.222, 21.607], [-20.584, 1.221, 21.607], [-17.88, 2.22, 21.607], [-26.547, -3.442, 21.607], [-23.843, -2.443, 21.607], [-21.138, -1.444, 21.607], [-18.434, -0.444, 21.607], [-15.729, 0.555, 21.607], [-24.397, -5.108, 21.607], [-21.692, -4.108, 21.607], [-18.988, -3.109, 21.607], [-16.283, -2.11, 21.607], [-13.578, -1.11, 21.607], [-27.612, -0.555, 23.873], [-24.907, 0.444, 23.873], [-22.203, 1.443, 23.873], [-19.498, 2.442, 23.873], [-28.166, -3.22, 23.873], [-25.461, -2.221, 23.873], [-22.757, -1.222, 23.873], [-20.052, -0.222, 23.873], [-17.348, 0.777, 23.873], [-26.015, -4.886, 23.873], [-23.31, -3.886, 23.873], [-20.606, -2.887, 23.873], [-17.901, -1.888, 23.873], [-15.197, -0.888, 23.873], [-23.864, -6.551, 23.873], [-21.16, -5.552, 23.873], [-27.058, 2.109, 23.873], [-24.354, 3.109, 23.873], [-21.649, 4.108, 23.873], [-30.316, -1.555, 23.873]]}, "structure_relaxed_by_DFT": {"cell_angstrom": [[-8.603, 6.662, 0.0], [-11.372, -6.662, 0.0], [0.0, 0.0, 29.373]], "elements": ["Pt", "Pt", "Pt", "Si", "Si", "Si", "Pt", "Pt", "Pt", "Si", "Si", "Si", "Si", "Si", "Si", "Pt", "Pt", "Pt", "Si", "Si", "Si", "Pt", "Pt", "Pt", "Pt", "Pt", "Pt", "Si", "Si", "Si", "Pt", "Pt", "Pt", "Si", "Si", "Si", "Si", "Si", "Si", "Pt", "Pt", "Pt", "Si", "Si", "Si", "Pt", "Pt", "Pt", "Pt", "Pt", "Pt", "Si", "Si", "Si", "Pt", "Pt", "Pt", "Si", "Si", "Si", "Si", "Si", "Si", "Pt", "Pt", "Pt", "Si", "Si", "Si", "Pt", "Pt", "Pt", "Pt", "Pt", "Pt", "Si", "Si", "Si", "Pt", "Pt", "Pt", "Si", "Si", "Si", "Si", "Si", "Si", "Pt", "Pt", "Pt", "Si", "Si", "Si", "Pt", "Pt", "Pt", "Pt", "Pt", "Pt", "Pt", "Pt", "Pt", "Pt", "Pt", "Pt", "Pt", "Pt", "Pt", "Pt", "Pt", "Pt", "Pt", "Pt", "Pt", "Pt", "Pt", "Pt", "Pt", "Pt", "Pt", "Pt", "Pt", "Pt", "Pt", "Pt", "Pt", "Pt", "Pt", "Pt", "Pt", "Pt", "Pt", "Pt", "Pt", "Pt", "Pt", "Pt", "Pt", "Pt", "Pt", "Pt", "Pt", "Pt", "Pt", "Pt", "Pt", "Pt", "Pt", "Pt", "Pt", "Pt", "Pt", "Pt", "Pt", "Pt", "Pt", "Pt", "Pt", "Pt", "Pt", "Pt", "Pt", "Pt", "Pt", "Pt", "Pt", "Pt", "Pt", "Pt", "Pt", "Pt", "Pt", "Pt", "Pt", "Pt", "Pt"], "positions_angstrom": [[-5.005, -0.172, 5.5], [-18.321, -0.172, 5.5], [-11.663, -0.172, 5.5], [-9.26, 5.944, 5.728], [-13.974, -0.718, 5.728], [-7.315, -0.718, 5.728], [-9.111, 0.935, 6.179], [-2.453, 0.935, 6.179], [-15.769, 0.935, 6.179], [-7.456, 2.681, 6.113], [-12.17, -3.981, 6.113], [-14.114, 2.681, 6.113], [-11.719, 2.088, 5.836], [-5.06, 2.088, 5.836], [-9.774, -4.574, 5.836], [-10.078, 3.707, 6.345], [-14.792, -2.954, 6.345], [-8.134, -2.954, 6.345], [-3.253, -1.38, 6.524], [-16.57, -1.38, 6.524], [-9.911, -1.38, 6.524], [-5.748, -1.968, 7.447], [-7.693, 4.694, 7.447], [-12.407, -1.968, 7.447], [-13.368, 0.835, 7.76], [-6.71, 0.835, 7.76], [-11.423, -5.827, 7.76], [-9.189, 0.504, 8.471], [-2.531, 0.504, 8.471], [-15.848, 0.504, 8.471], [-11.014, 2.1, 8.751], [-4.355, 2.1, 8.751], [-9.069, -4.562, 8.751], [-9.53, 3.994, 8.802], [-14.244, -2.668, 8.802], [-7.586, -2.668, 8.802], [-13.514, 2.941, 8.902], [-6.855, 2.941, 8.902], [-11.569, -3.721, 8.902], [-3.403, -1.806, 9.015], [-16.719, -1.806, 9.015], [-10.061, -1.806, 9.015], [-5.196, -0.194, 9.291], [-18.512, -0.194, 9.291], [-11.854, -0.194, 9.291], [-1.074, -0.575, 10.049], [-14.39, -0.575, 10.049], [-7.732, -0.575, 10.049], [-8.67, 2.161, 10.426], [-13.382, -4.498, 10.419], [-15.334, 2.165, 10.405], [-11.122, 1.756, 11.164], [-4.484, 1.763, 11.178], [-9.172, -4.893, 11.188], [-12.94, 3.378, 11.32], [-6.285, 3.381, 11.365], [-10.97, -3.273, 11.332], [-2.871, -1.288, 11.55], [-16.202, -1.306, 11.561], [-9.494, -1.305, 11.574], [-8.791, 4.268, 11.609], [-13.564, -2.397, 11.574], [-6.837, -2.375, 11.583], [-5.319, -0.518, 11.627], [-18.64, -0.531, 11.632], [-12.017, -0.545, 11.615], [-7.231, 1.027, 11.994], [-11.882, -5.592, 11.947], [-13.85, 1.064, 11.948], [-9.825, 0.655, 12.85], [-3.092, 0.712, 12.886], [-16.367, 0.707, 12.87], [-10.661, 3.608, 12.942], [-15.384, -3.08, 13.007], [-8.637, -3.045, 12.948], [-13.069, 3.024, 13.728], [-6.553, 3.0, 13.784], [-11.19, -3.607, 13.732], [-8.307, 4.598, 14.041], [-12.937, -2.01, 13.933], [-6.173, -2.02, 14.008], [-11.343, -0.442, 14.63], [-4.628, -0.562, 15.019], [-18.442, -0.351, 15.126], [-2.11, -1.112, 14.39], [-15.458, -1.086, 14.36], [-8.565, -1.447, 14.905], [-7.399, 0.669, 14.295], [-12.002, -5.882, 14.269], [-13.922, 0.762, 14.266], [-8.983, 2.362, 14.974], [-13.847, -4.148, 14.811], [-15.663, 2.471, 14.81], [-11.36, 1.876, 14.882], [-4.86, 1.853, 14.895], [-9.461, -4.718, 14.854], [-27.622, -0.417, 16.869], [-24.906, 0.49, 17.129], [-22.189, 1.493, 16.881], [-19.537, 2.517, 16.992], [-28.185, -3.11, 16.742], [-25.515, -2.136, 16.783], [-22.775, -1.184, 16.603], [-20.075, -0.172, 16.912], [-17.3, 0.782, 17.073], [-26.065, -4.816, 16.874], [-23.401, -3.761, 17.126], [-20.587, -2.801, 16.801], [-17.845, -1.838, 16.834], [-15.205, -0.868, 16.624], [-23.919, -6.476, 16.793], [-21.195, -5.472, 16.992], [-27.017, 2.207, 16.768], [-24.294, 3.22, 17.083], [-21.65, 4.16, 16.648], [-30.34, -1.455, 16.527], [-29.27, -0.311, 19.19], [-26.563, 0.681, 19.244], [-23.778, 1.698, 19.277], [-21.099, 2.714, 19.191], [-29.777, -2.949, 19.134], [-27.13, -1.965, 19.152], [-24.364, -1.015, 19.226], [-21.681, 0.02, 19.18], [-18.97, 1.009, 19.253], [-27.638, -4.618, 19.222], [-25.007, -3.633, 19.227], [-22.194, -2.609, 19.184], [-19.517, -1.643, 19.189], [-16.761, -0.671, 19.229], [-25.476, -6.32, 19.142], [-22.818, -5.324, 19.255], [-20.061, -4.293, 19.186], [-17.398, -3.322, 19.187], [-23.192, 4.396, 19.187], [-31.908, -1.315, 19.06], [-30.848, -0.142, 21.464], [-28.144, 0.858, 21.464], [-25.439, 1.857, 21.464], [-22.735, 2.856, 21.464], [-20.03, 3.855, 21.464], [-28.698, -1.807, 21.464], [-25.993, -0.808, 21.464], [-23.289, 0.191, 21.464], [-20.584, 1.19, 21.464], [-17.88, 2.19, 21.464], [-26.547, -3.473, 21.464], [-23.842, -2.474, 21.464], [-21.138, -1.474, 21.464], [-18.433, -0.475, 21.464], [-15.729, 0.524, 21.464], [-24.396, -5.138, 21.464], [-21.692, -4.139, 21.464], [-18.987, -3.14, 21.464], [-16.283, -2.14, 21.464], [-13.578, -1.141, 21.464], [-27.612, -0.586, 23.731], [-24.907, 0.413, 23.731], [-22.202, 1.413, 23.731], [-19.498, 2.412, 23.731], [-28.165, -3.251, 23.731], [-25.461, -2.251, 23.731], [-22.756, -1.252, 23.731], [-20.052, -0.253, 23.731], [-17.347, 0.746, 23.731], [-26.015, -4.916, 23.731], [-23.31, -3.917, 23.731], [-20.606, -2.918, 23.731], [-17.901, -1.918, 23.731], [-15.196, -0.919, 23.731], [-23.864, -6.582, 23.731], [-21.159, -5.582, 23.731], [-27.058, 2.079, 23.731], [-24.353, 3.078, 23.731], [-21.649, 4.077, 23.731], [-30.316, -1.585, 23.731]]}, "notes_on_the_results": {"warnings": ["The ceramic's top, from which the height is taken, is at its highest Si, and 0.20 Å above the bare face's. Of the atoms in its outer 1 Å, 6 of 9 Si have risen by 0.11 to 0.60 Å and 1 of 9 Pt has sunk by 0.15 Å. The rest have kept their heights within 0.1 Å.", "The ceramic itself would cleave for less than the work of adhesion, at 3.25 J/m².", "By PET-MAD's energies of known phases, these two would react, by 0.29 eV an atom. This is their contact before any new phase has grown."]}, "run_times": ["search of a film's placings with PET-MAD (176 atoms): 123 s on 16 vCPUs (Intel Xeon).", "r²SCAN+rVV10 relaxation of a slab, 5 runs (80 to 176 atoms): 151 to 1,198 s each on 16 vCPUs (Intel Xeon)."]}